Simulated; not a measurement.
{"material": "amorphous Si₀.₈In₀.₂O₁.₁₆N₀.₅ on 4H-SiC", "family": "amorphous insulators on GaN and silicon carbide", "design": {"channel": "4H-SiC", "host": "Si", "guest": "In", "share": 0.2, "nitrogen": 0.3}, "what": "one periodic stack of amorphous Si₀.₈In₀.₂O₁.₁₆N₀.₅ and 4H-SiC(0001), with two interfaces", "formula": "In9C120H24N25O58Si155", "method": "Quenched from the melt with the learned potential PET-MAD, and partly relaxed in r²SCAN with the channel's inner planes held. The barriers use this stack's line-up, HSE06 edges for the channel, and dielectric-dependent PBE0 edges for the vibrating glass. The channel is two mirrored halves, whose backs are capped with hydrogen and face each other across a gap.", "check_against_measurements": {"summary": "Barriers for holes were compared with 18 photoemission values from three groups, mostly of simple oxides on GaN. A change of insulator within one group's values was 0.63 eV off, against 1.03 eV for predicting no change, but among the metal oxides alone it was hardly better than predicting no change. Barriers for electrons failed the same check (1.6 eV off, no better than no change), and oxynitrides, the interface's own dipole and the other properties are unchecked.", "properties": {"barrier for holes": {"bar": "missed, with an error in a change of 0.63 eV, where 0.5 was allowed and predicting no change gives 1.03", "least_change_taken_as_resolved": "0.65 eV"}}, "failed": {"barrier for electrons": "an error in a change of 1.63 eV, against a bar of 0.50 and 1.60 for predicting no change"}}, "known_limit": "Against 12 measured cases on GaN and SiC, ten of this method's conduction edges were within about 0.8 eV, as often high as low. MgO's was about 3 eV too low, and that of an oxide of Al and Ti 1.5 eV too high. So a change in the barrier for electrons between insulators was no better than predicting none.", "caveats": ["By our own rule, a cell is partly crystallised if its cations' strongest Bragg peak is over half a perfect crystal's. Glassy ones have 0.15 to 0.4 of it, and some lie between.", "The hybrid's gaps of these glasses can miss those of real films by about 2 eV either way. Silica's is 9.9 eV against a measured 8.9 (Afanas'ev and Stesmans, 2000), and MgO's barriers on GaN are 2.3 eV for holes and 0.1 for electrons, against a measured 1.2 and 2.8 (Supardan and colleagues, 2019)."], "against_photoemission": "This very pair wasn't compared. In the check's SiO₂ on 4H-SiC, the insulator's conduction edge over the channel's valence edge is 0.13 eV above one group's measured value, and the barrier for holes is 0.88 eV above one group's measured value. Nitrogen moves the valence edge, and this design may miss by another amount.", "quench_ps": 13.8, "partly_crystallised": false, "strongest_bragg_peak_of_the_cations": 0.213, "barriers_ev": {"electrons": 0.356, "holes": 1.762}, "r2scan_gap_at_one_k_point_ev": 0.019, "largest_force_left_ev_angstrom": 0.071, "structure_from_learned_potential": {"lattice_angstrom": [[9.228, 5.328, 0.0], [-9.228, 5.328, 0.0], [0.0, 0.0, 46.733]], "sites_fractional": [["Si", 0.0021, 0.4975, 0.5855], ["Si", 0.1653, 0.8394, 0.5868], ["Si", 0.9949, 0.0042, 0.5877], ["Si", 0.1591, 0.3285, 0.5877], ["Si", 0.3286, 0.6705, 0.5863], ["Si", 0.3364, 0.1703, 0.5859], ["Si", 0.4972, 0.5025, 0.5881], ["Si", 0.6626, 0.8347, 0.5866], ["Si", 0.4989, 0.0017, 0.5857], ["Si", 0.6665, 0.336, 0.5846], ["Si", 0.8396, 0.6673, 0.5894], ["Si", 0.8273, 0.1663, 0.587], ["C", 0.1642, 0.6705, 0.573], ["C", 0.3321, 0.0014, 0.573], ["C", 0.1661, 0.1663, 0.5736], ["C", 0.3286, 0.5007, 0.5747], ["C", 0.497, 0.8333, 0.5722], ["C", 0.4996, 0.338, 0.5721], ["C", 0.669, 0.668, 0.5754], ["C", 0.8289, 0.9986, 0.5727], ["C", 0.6628, 0.1674, 0.5724], ["C", 0.8361, 0.5021, 0.5728], ["C", 0.9977, 0.8369, 0.5744], ["C", 0.9985, 0.3318, 0.572], ["Si", 0.1663, 0.6674, 0.5326], ["Si", 0.333, 0.0001, 0.5325], ["Si", 0.1663, 0.1666, 0.533], ["Si", 0.3322, 0.4997, 0.5334], ["Si", 0.4996, 0.8332, 0.5323], ["Si", 0.4999, 0.3345, 0.5324], ["Si", 0.6677, 0.6668, 0.5337], ["Si", 0.8325, 0.9995, 0.5328], ["Si", 0.6662, 0.1666, 0.5324], ["Si", 0.8339, 0.5007, 0.5326], ["Si", 0.9988, 0.8338, 0.5333], ["Si", 0.9998, 0.3328, 0.5325], ["C", 0.1667, 0.5, 0.5192], ["C", 0.3333, 0.8333, 0.5192], ["C", 0.1667, 1.0, 0.5192], ["C", 0.3333, 0.3333, 0.5192], ["C", 0.5, 0.6667, 0.5192], ["C", 0.5, 0.1667, 0.5192], ["C", 0.6667, 0.5, 0.5192], ["C", 0.8333, 0.8333, 0.5192], ["C", 0.6667, 1.0, 0.5192], ["C", 0.8333, 0.3333, 0.5192], ["C", 0.0, 0.6667, 0.5192], ["C", 0.0, 0.1667, 0.5192], ["Si", 0.1667, 0.5, 0.4786], ["Si", 0.3333, 0.8333, 0.4786], ["Si", 0.1667, 1.0, 0.4786], ["Si", 0.3333, 0.3333, 0.4786], ["Si", 0.5, 0.6667, 0.4786], ["Si", 0.5, 0.1667, 0.4786], ["Si", 0.6667, 0.5, 0.4786], ["Si", 0.8333, 0.8333, 0.4786], ["Si", 0.6667, 1.0, 0.4786], ["Si", 0.8333, 0.3333, 0.4786], ["Si", 0.0, 0.6667, 0.4786], ["Si", 0.0, 0.1667, 0.4786], ["C", 0.1667, 0.6667, 0.4651], ["C", 0.3333, 0.0, 0.4651], ["C", 0.1667, 0.1667, 0.4651], ["C", 0.3333, 0.5, 0.4651], ["C", 0.5, 0.8333, 0.4651], ["C", 0.5, 0.3333, 0.4651], ["C", 0.6667, 0.6667, 0.4651], ["C", 0.8333, 0.0, 0.4651], ["C", 0.6667, 0.1667, 0.4651], ["C", 0.8333, 0.5, 0.4651], ["C", 0.0, 0.8333, 0.4651], ["C", 0.0, 0.3333, 0.4651], ["Si", 0.1667, 0.6667, 0.4248], ["Si", 0.3333, 0.0, 0.4248], ["Si", 0.1667, 0.1667, 0.4248], ["Si", 0.3333, 0.5, 0.4248], ["Si", 0.5, 0.8333, 0.4248], ["Si", 0.5, 0.3333, 0.4248], ["Si", 0.6667, 0.6667, 0.4248], ["Si", 0.8333, 0.0, 0.4248], ["Si", 0.6667, 0.1667, 0.4248], ["Si", 0.8333, 0.5, 0.4248], ["Si", 0.0, 0.8333, 0.4248], ["Si", 0.0, 0.3333, 0.4248], ["C", 1.0, 0.5, 0.4114], ["C", 0.1667, 0.8333, 0.4114], ["C", 0.0, 0.0, 0.4114], ["C", 0.1667, 0.3333, 0.4114], ["C", 0.3333, 0.6667, 0.4114], ["C", 0.3333, 0.1667, 0.4114], ["C", 0.5, 0.5, 0.4114], ["C", 0.6667, 0.8333, 0.4114], ["C", 0.5, 1.0, 0.4114], ["C", 0.6667, 0.3333, 0.4114], ["C", 0.8333, 0.6667, 0.4114], ["C", 0.8333, 0.1667, 0.4114], ["Si", 1.0, 0.5, 0.3709], ["Si", 0.1667, 0.8333, 0.3709], ["Si", 0.0, 0.0, 0.3709], ["Si", 0.1667, 0.3333, 0.3709], ["Si", 0.3333, 0.6667, 0.3709], ["Si", 0.3333, 0.1667, 0.3709], ["Si", 0.5, 0.5, 0.3709], ["Si", 0.6667, 0.8333, 0.3709], ["Si", 0.5, 1.0, 0.3709], ["Si", 0.6667, 0.3333, 0.3709], ["Si", 0.8333, 0.6667, 0.3709], ["Si", 0.8333, 0.1667, 0.3709], ["C", 0.1667, 0.6667, 0.3574], ["C", 0.3333, 0.0, 0.3574], ["C", 0.1667, 0.1667, 0.3574], ["C", 0.3333, 0.5, 0.3574], ["C", 0.5, 0.8333, 0.3574], ["C", 0.5, 0.3333, 0.3574], ["C", 0.6667, 0.6667, 0.3574], ["C", 0.8333, 0.0, 0.3574], ["C", 0.6667, 0.1667, 0.3574], ["C", 0.8333, 0.5, 0.3574], ["C", 0.0, 0.8333, 0.3574], ["C", 0.0, 0.3333, 0.3574], ["H", 0.1667, 0.6667, 0.3345], ["H", 0.3333, 0.0, 0.3345], ["H", 0.1667, 0.1667, 0.3345], ["H", 0.3333, 0.5, 0.3345], ["H", 0.5, 0.8333, 0.3345], ["H", 0.5, 0.3333, 0.3345], ["H", 0.6667, 0.6667, 0.3345], ["H", 0.8333, 0.0, 0.3345], ["H", 0.6667, 0.1667, 0.3345], ["H", 0.8333, 0.5, 0.3345], ["H", 0.0, 0.8333, 0.3345], ["H", 0.0, 0.3333, 0.3345], ["Si", 0.9969, 0.5044, 0.0003], ["Si", 0.1729, 0.8331, 0.9947], ["Si", 0.9973, 0.0066, 0.0018], ["Si", 0.1732, 0.3518, 0.999], ["Si", 0.3384, 0.6746, 0.0015], ["Si", 0.3173, 0.1637, 0.9959], ["Si", 0.4984, 0.506, 0.9998], ["Si", 0.6673, 0.844, 0.0013], ["Si", 0.5048, 0.0072, 0.0006], ["Si", 0.666, 0.3403, 0.0004], ["Si", 0.8349, 0.6747, 0.0041], ["Si", 0.8357, 0.1732, 0.9997], ["C", 0.1661, 0.6686, 0.0125], ["C", 0.3339, 0.0039, 0.0109], ["C", 0.1653, 0.1765, 0.0129], ["C", 0.3372, 0.508, 0.0152], ["C", 0.501, 0.8419, 0.0149], ["C", 0.4938, 0.3331, 0.0111], ["C", 0.6651, 0.6736, 0.0137], ["C", 0.8325, 0.0063, 0.0152], ["C", 0.6685, 0.174, 0.0134], ["C", 0.8319, 0.5034, 0.0154], ["C", 0.0072, 0.8408, 0.013], ["C", 0.0005, 0.3394, 0.0128], ["Si", 0.1663, 0.6673, 0.0533], ["Si", 0.3329, 0.0005, 0.0525], ["Si", 0.1674, 0.1692, 0.0533], ["Si", 0.3337, 0.5007, 0.0544], ["Si", 0.5001, 0.8349, 0.0545], ["Si", 0.4978, 0.3323, 0.0528], ["Si", 0.6656, 0.6678, 0.0541], ["Si", 0.8332, 0.0012, 0.0545], ["Si", 0.667, 0.1679, 0.0538], ["Si", 0.8332, 0.4998, 0.0547], ["Si", 0.003, 0.8351, 0.0535], ["Si", 0.0002, 0.3341, 0.0535], ["C", 0.1667, 0.5, 0.0672], ["C", 0.3333, 0.8333, 0.0672], ["C", 0.1667, 1.0, 0.0672], ["C", 0.3333, 0.3333, 0.0672], ["C", 0.5, 0.6667, 0.0672], ["C", 0.5, 0.1667, 0.0672], ["C", 0.6667, 0.5, 0.0672], ["C", 0.8333, 0.8333, 0.0672], ["C", 0.6667, 1.0, 0.0672], ["C", 0.8333, 0.3333, 0.0672], ["C", 0.0, 0.6667, 0.0672], ["C", 0.0, 0.1667, 0.0672], ["Si", 0.1667, 0.5, 0.1078], ["Si", 0.3333, 0.8333, 0.1078], ["Si", 0.1667, 1.0, 0.1078], ["Si", 0.3333, 0.3333, 0.1078], ["Si", 0.5, 0.6667, 0.1078], ["Si", 0.5, 0.1667, 0.1078], ["Si", 0.6667, 0.5, 0.1078], ["Si", 0.8333, 0.8333, 0.1078], ["Si", 0.6667, 1.0, 0.1078], ["Si", 0.8333, 0.3333, 0.1078], ["Si", 0.0, 0.6667, 0.1078], ["Si", 0.0, 0.1667, 0.1078], ["C", 0.1667, 0.6667, 0.1212], ["C", 0.3333, 0.0, 0.1212], ["C", 0.1667, 0.1667, 0.1212], ["C", 0.3333, 0.5, 0.1212], ["C", 0.5, 0.8333, 0.1212], ["C", 0.5, 0.3333, 0.1212], ["C", 0.6667, 0.6667, 0.1212], ["C", 0.8333, 0.0, 0.1212], ["C", 0.6667, 0.1667, 0.1212], ["C", 0.8333, 0.5, 0.1212], ["C", 0.0, 0.8333, 0.1212], ["C", 0.0, 0.3333, 0.1212], ["Si", 0.1667, 0.6667, 0.1616], ["Si", 0.3333, 0.0, 0.1616], ["Si", 0.1667, 0.1667, 0.1616], ["Si", 0.3333, 0.5, 0.1616], ["Si", 0.5, 0.8333, 0.1616], ["Si", 0.5, 0.3333, 0.1616], ["Si", 0.6667, 0.6667, 0.1616], ["Si", 0.8333, 0.0, 0.1616], ["Si", 0.6667, 0.1667, 0.1616], ["Si", 0.8333, 0.5, 0.1616], ["Si", 0.0, 0.8333, 0.1616], ["Si", 0.0, 0.3333, 0.1616], ["C", 1.0, 0.5, 0.175], ["C", 0.1667, 0.8333, 0.175], ["C", 0.0, 0.0, 0.175], ["C", 0.1667, 0.3333, 0.175], ["C", 0.3333, 0.6667, 0.175], ["C", 0.3333, 0.1667, 0.175], ["C", 0.5, 0.5, 0.175], ["C", 0.6667, 0.8333, 0.175], ["C", 0.5, 1.0, 0.175], ["C", 0.6667, 0.3333, 0.175], ["C", 0.8333, 0.6667, 0.175], ["C", 0.8333, 0.1667, 0.175], ["Si", 1.0, 0.5, 0.2155], ["Si", 0.1667, 0.8333, 0.2155], ["Si", 0.0, 0.0, 0.2155], ["Si", 0.1667, 0.3333, 0.2155], ["Si", 0.3333, 0.6667, 0.2155], ["Si", 0.3333, 0.1667, 0.2155], ["Si", 0.5, 0.5, 0.2155], ["Si", 0.6667, 0.8333, 0.2155], ["Si", 0.5, 1.0, 0.2155], ["Si", 0.6667, 0.3333, 0.2155], ["Si", 0.8333, 0.6667, 0.2155], ["Si", 0.8333, 0.1667, 0.2155], ["C", 0.1667, 0.6667, 0.229], ["C", 0.3333, 0.0, 0.229], ["C", 0.1667, 0.1667, 0.229], ["C", 0.3333, 0.5, 0.229], ["C", 0.5, 0.8333, 0.229], ["C", 0.5, 0.3333, 0.229], ["C", 0.6667, 0.6667, 0.229], ["C", 0.8333, 0.0, 0.229], ["C", 0.6667, 0.1667, 0.229], ["C", 0.8333, 0.5, 0.229], ["C", 0.0, 0.8333, 0.229], ["C", 0.0, 0.3333, 0.229], ["H", 0.1667, 0.6667, 0.2519], ["H", 0.3333, 0.0, 0.2519], ["H", 0.1667, 0.1667, 0.2519], ["H", 0.3333, 0.5, 0.2519], ["H", 0.5, 0.8333, 0.2519], ["H", 0.5, 0.3333, 0.2519], ["H", 0.6667, 0.6667, 0.2519], ["H", 0.8333, 0.0, 0.2519], ["H", 0.6667, 0.1667, 0.2519], ["H", 0.8333, 0.5, 0.2519], ["H", 0.0, 0.8333, 0.2519], ["H", 0.0, 0.3333, 0.2519], ["Si", 0.6938, 0.9982, 0.7796], ["O", 0.0497, 0.8497, 0.7994], ["O", 0.006, 0.8618, 0.6703], ["Si", 0.7958, 0.1076, 0.8893], ["O", 0.8109, 0.9624, 0.764], ["O", 0.9364, 0.1666, 0.7283], ["O", 0.901, 0.4468, 0.7955], ["O", 0.4939, 0.9843, 0.6209], ["O", 0.9132, 0.0657, 0.8791], ["Si", 0.0131, 0.2725, 0.7003], ["O", 0.465, 0.1992, 0.8629], ["O", 0.6544, 0.2714, 0.7641], ["Si", 0.2526, 0.0551, 0.7346], ["Si", 0.1534, 0.2899, 0.8034], ["Si", 0.7496, 0.2943, 0.7924], ["Si", 0.0456, 0.5042, 0.8156], ["O", 0.0302, 0.6405, 0.8821], ["N", 0.8722, 0.6554, 0.6268], ["N", 0.1634, 0.4561, 0.8027], ["In", 0.5712, 0.7618, 0.8991], ["Si", 0.3745, 0.8843, 0.7633], ["O", 0.6843, 0.3687, 0.965], ["Si", 0.5072, 0.3353, 0.6333], ["O", 0.8968, 0.654, 0.8348], ["N", 0.8259, 0.1681, 0.9632], ["O", 0.7495, 0.7564, 0.8098], ["Si", 0.9729, 0.1653, 0.6357], ["O", 0.9853, 0.4186, 0.8464], ["O", 0.1623, 0.8554, 0.6223], ["O", 0.83, 0.6593, 0.9699], ["O", 0.0939, 0.1726, 0.9221], ["O", 0.3658, 0.1775, 0.7573], ["N", 0.004, 0.4963, 0.6225], ["Si", 0.8756, 0.6067, 0.868], ["N", 0.5553, 0.458, 0.833], ["O", 0.4921, 0.3276, 0.6675], ["N", 0.3252, 0.6904, 0.6237], ["Si", 0.3069, 0.0572, 0.8683], ["O", 0.0799, 0.214, 0.8342], ["Si", 0.8254, 0.5204, 0.9546], ["O", 0.5632, 0.3376, 0.7193], ["N", 0.6724, 0.9952, 0.9136], ["O", 0.3014, 0.1302, 0.703], ["N", 0.2697, 0.1322, 0.9599], ["N", 0.0138, 0.8854, 0.9227], ["N", 0.4646, 0.5495, 0.7032], ["N", 0.5724, 0.4703, 0.7684], ["Si", 0.5987, 0.3385, 0.8455], ["O", 0.5683, 0.7435, 0.8551], ["Si", 0.1909, 0.8481, 0.8133], ["In", 0.3781, 0.8916, 0.6949], ["In", 0.4265, 0.5561, 0.6599], ["N", 0.904, 0.6362, 0.7123], ["O", 0.2111, 0.5011, 0.6649], ["N", 0.2944, 0.9158, 0.7344], ["O", 0.8944, 0.2885, 0.9], ["O", 0.3147, 0.9744, 0.8979], ["Si", 0.6855, 0.0148, 0.9497], ["N", 0.0998, 0.6744, 0.6673], ["O", 0.6264, 0.8252, 0.6217], ["N", 0.78, 0.8141, 0.7075], ["Si", 0.9091, 0.7805, 0.6983], ["Si", 0.4735, 0.2214, 0.6934], ["O", 0.189, 0.1116, 0.8716], ["O", 0.6662, 0.8739, 0.9672], ["Si", 0.0391, 0.0841, 0.8568], ["O", 0.5522, 0.961, 0.7594], ["O", 0.3194, 0.322, 0.8032], ["Si", 0.3136, 0.4538, 0.7211], ["Si", 0.3582, 0.5431, 0.9505], ["In", 0.3706, 0.4707, 0.8571], ["Si", 0.9751, 0.0788, 0.7519], ["N", 0.4915, 0.482, 0.6245], ["N", 0.2959, 0.4659, 0.7543], ["O", 0.3114, 0.7142, 0.7689], ["O", 0.3704, 0.6844, 0.9674], ["O", 0.9658, 0.5035, 0.9649], ["N", 0.2063, 0.8271, 0.9593], ["Si", 0.602, 0.7557, 0.8207], ["Si", 0.8488, 0.3362, 0.8674], ["O", 0.3701, 0.1858, 0.6205], ["N", 0.1946, 0.4041, 0.9637], ["N", 0.4628, 0.6146, 0.8026], ["N", 0.6701, 0.354, 0.6214], ["O", 0.7408, 0.1609, 0.8618], ["Si", 0.4903, 0.8425, 0.6348], ["Si", 0.837, 0.4771, 0.6348], ["O", 0.703, 0.7387, 0.9268], ["O", 0.1312, 0.3012, 0.6225], ["O", 0.8183, 0.7091, 0.8816], ["O", 0.8242, 0.4481, 0.6689], ["In", 0.7456, 0.9581, 0.6808], ["N", 0.8269, 0.1597, 0.6221], ["Si", 0.5337, 0.3101, 0.7538], ["O", 0.9911, 0.4166, 0.7042], ["In", 0.119, 0.7623, 0.9176], ["O", 0.8446, 0.5826, 0.923], ["O", 0.0817, 0.0155, 0.7398], ["O", 0.1832, 0.3221, 0.7044], ["In", 0.013, 0.2939, 0.9384], ["O", 0.9607, 0.9305, 0.8416], ["O", 0.3817, 0.5894, 0.9174], ["Si", 0.4876, 0.4646, 0.8002], ["Si", 0.9582, 0.5409, 0.6912], ["O", 0.9883, 0.0223, 0.6228], ["O", 0.3272, 0.9366, 0.792], ["O", 0.5351, 0.0189, 0.9641], ["Si", 0.9086, 0.7968, 0.8203], ["O", 0.5251, 0.1075, 0.6874], ["N", 0.7515, 0.4216, 0.8686], ["O", 0.0608, 0.1756, 0.779], ["O", 0.7866, 0.1652, 0.7896], ["In", 0.6459, 0.6052, 0.7292], ["Si", 0.0931, 0.0483, 0.9411], ["Si", 0.8458, 0.7461, 0.9157], ["O", 0.6244, 0.9079, 0.8087], ["In", 0.3695, 0.0295, 0.9406], ["O", 0.4833, 0.5134, 0.9651], ["Si", 0.3115, 0.5721, 0.781], ["Si", 0.0335, 0.768, 0.6454], ["N", 0.9456, 0.1537, 0.6724], ["Si", 0.1613, 0.5848, 0.6437], ["O", 0.1454, 0.6798, 0.8184], ["O", 0.2464, 0.935, 0.8434], ["O", 0.9808, 0.0111, 0.9679], ["O", 0.6464, 0.2681, 0.8196], ["N", 0.5119, 0.8349, 0.6708]]}, "structure_after_r2scan": {"lattice_angstrom": [[9.228, 5.328, 0.0], [-9.228, 5.328, 0.0], [0.0, 0.0, 46.733]], "sites_fractional": [["Si", 0.0033, 0.4945, 0.585], ["Si", 0.1664, 0.836, 0.5868], ["Si", 0.9969, 0.0006, 0.5873], ["Si", 0.1606, 0.3249, 0.5873], ["Si", 0.3292, 0.6671, 0.5859], ["Si", 0.3378, 0.1668, 0.5857], ["Si", 0.4982, 0.4982, 0.5888], ["Si", 0.6631, 0.8303, 0.5859], ["Si", 0.4998, 0.9977, 0.5859], ["Si", 0.6673, 0.333, 0.5844], ["Si", 0.8406, 0.6637, 0.5894], ["Si", 0.8299, 0.1651, 0.586], ["C", 0.1646, 0.6678, 0.5728], ["C", 0.3334, 0.9982, 0.5732], ["C", 0.1675, 0.1634, 0.5735], ["C", 0.3299, 0.4975, 0.5749], ["C", 0.498, 0.8306, 0.5719], ["C", 0.5005, 0.3352, 0.5721], ["C", 0.6695, 0.6641, 0.5755], ["C", 0.83, 0.9955, 0.5726], ["C", 0.6638, 0.1645, 0.5725], ["C", 0.8368, 0.4992, 0.5727], ["C", 0.9987, 0.8338, 0.5744], ["C", 0.0, 0.3292, 0.5717], ["Si", 0.1663, 0.667, 0.5324], ["Si", 0.3332, 0.9994, 0.5326], ["Si", 0.1667, 0.1661, 0.5329], ["Si", 0.3325, 0.499, 0.5334], ["Si", 0.4995, 0.8328, 0.5321], ["Si", 0.5, 0.3342, 0.5323], ["Si", 0.6677, 0.6658, 0.5336], ["Si", 0.8326, 0.9994, 0.5325], ["Si", 0.666, 0.166, 0.5323], ["Si", 0.8341, 0.5003, 0.5325], ["Si", 0.9991, 0.8332, 0.5332], ["Si", 0.0001, 0.3325, 0.5321], ["C", 0.1667, 0.5, 0.5192], ["C", 0.3333, 0.8333, 0.5192], ["C", 0.1667, 1.0, 0.5192], ["C", 0.3333, 0.3333, 0.5192], ["C", 0.5, 0.6667, 0.5192], ["C", 0.5, 0.1667, 0.5192], ["C", 0.6667, 0.5, 0.5192], ["C", 0.8333, 0.8333, 0.5192], ["C", 0.6667, 1.0, 0.5192], ["C", 0.8333, 0.3333, 0.5192], ["C", 0.0, 0.6667, 0.5192], ["C", 0.0, 0.1667, 0.5192], ["Si", 0.1667, 0.5, 0.4786], ["Si", 0.3333, 0.8333, 0.4786], ["Si", 0.1667, 1.0, 0.4786], ["Si", 0.3333, 0.3333, 0.4786], ["Si", 0.5, 0.6667, 0.4786], ["Si", 0.5, 0.1667, 0.4786], ["Si", 0.6667, 0.5, 0.4786], ["Si", 0.8333, 0.8333, 0.4786], ["Si", 0.6667, 1.0, 0.4786], ["Si", 0.8333, 0.3333, 0.4786], ["Si", 0.0, 0.6667, 0.4786], ["Si", 0.0, 0.1667, 0.4786], ["C", 0.1667, 0.6667, 0.4651], ["C", 0.3333, 0.0, 0.4651], ["C", 0.1667, 0.1667, 0.4651], ["C", 0.3333, 0.5, 0.4651], ["C", 0.5, 0.8333, 0.4651], ["C", 0.5, 0.3333, 0.4651], ["C", 0.6667, 0.6667, 0.4651], ["C", 0.8333, 0.0, 0.4651], ["C", 0.6667, 0.1667, 0.4651], ["C", 0.8333, 0.5, 0.4651], ["C", 0.0, 0.8333, 0.4651], ["C", 0.0, 0.3333, 0.4651], ["Si", 0.1667, 0.6667, 0.4248], ["Si", 0.3333, 0.0, 0.4248], ["Si", 0.1667, 0.1667, 0.4248], ["Si", 0.3333, 0.5, 0.4248], ["Si", 0.5, 0.8333, 0.4248], ["Si", 0.5, 0.3333, 0.4248], ["Si", 0.6667, 0.6667, 0.4248], ["Si", 0.8333, 0.0, 0.4248], ["Si", 0.6667, 0.1667, 0.4248], ["Si", 0.8333, 0.5, 0.4248], ["Si", 0.0, 0.8333, 0.4248], ["Si", 0.0, 0.3333, 0.4248], ["C", 1.0, 0.5, 0.4114], ["C", 0.1667, 0.8333, 0.4114], ["C", 0.0, 0.0, 0.4114], ["C", 0.1667, 0.3333, 0.4114], ["C", 0.3333, 0.6667, 0.4114], ["C", 0.3333, 0.1667, 0.4114], ["C", 0.5, 0.5, 0.4114], ["C", 0.6667, 0.8333, 0.4114], ["C", 0.5, 1.0, 0.4114], ["C", 0.6667, 0.3333, 0.4114], ["C", 0.8333, 0.6667, 0.4114], ["C", 0.8333, 0.1667, 0.4114], ["Si", 1.0, 0.5, 0.3709], ["Si", 0.1667, 0.8333, 0.3709], ["Si", 0.0, 0.0, 0.3709], ["Si", 0.1667, 0.3333, 0.3709], ["Si", 0.3333, 0.6667, 0.3709], ["Si", 0.3333, 0.1667, 0.3709], ["Si", 0.5, 0.5, 0.3709], ["Si", 0.6667, 0.8333, 0.3709], ["Si", 0.5, 1.0, 0.3709], ["Si", 0.6667, 0.3333, 0.3709], ["Si", 0.8333, 0.6667, 0.3709], ["Si", 0.8333, 0.1667, 0.3709], ["C", 0.1667, 0.6667, 0.3574], ["C", 0.3333, 0.0, 0.3574], ["C", 0.1667, 0.1667, 0.3574], ["C", 0.3333, 0.5, 0.3574], ["C", 0.5, 0.8333, 0.3574], ["C", 0.5, 0.3333, 0.3574], ["C", 0.6667, 0.6667, 0.3574], ["C", 0.8333, 0.0, 0.3574], ["C", 0.6667, 0.1667, 0.3574], ["C", 0.8333, 0.5, 0.3574], ["C", 0.0, 0.8333, 0.3574], ["C", 0.0, 0.3333, 0.3574], ["H", 0.1667, 0.6667, 0.3345], ["H", 0.3333, 0.0, 0.3345], ["H", 0.1667, 0.1667, 0.3345], ["H", 0.3333, 0.5, 0.3345], ["H", 0.5, 0.8333, 0.3345], ["H", 0.5, 0.3333, 0.3345], ["H", 0.6667, 0.6667, 0.3345], ["H", 0.8333, 0.0, 0.3345], ["H", 0.6667, 0.1667, 0.3345], ["H", 0.8333, 0.5, 0.3345], ["H", 0.0, 0.8333, 0.3345], ["H", 0.0, 0.3333, 0.3345], ["Si", 0.9973, 0.5, 0.0006], ["Si", 0.1724, 0.8289, 0.996], ["Si", 0.9966, 0.0012, 0.0014], ["Si", 0.1736, 0.3457, 0.9991], ["Si", 0.3378, 0.6697, 0.0008], ["Si", 0.3176, 0.1584, 0.9959], ["Si", 0.4992, 0.5021, 0.9998], ["Si", 0.6674, 0.8379, 0.0011], ["Si", 0.5057, 0.0022, 0.0006], ["Si", 0.6651, 0.3353, 0.0005], ["Si", 0.8345, 0.6702, 0.0034], ["Si", 0.8349, 0.1682, 0.9995], ["C", 0.1666, 0.6644, 0.0126], ["C", 0.3349, 0.0004, 0.011], ["C", 0.1648, 0.171, 0.0126], ["C", 0.3373, 0.5043, 0.0148], ["C", 0.5007, 0.8365, 0.0143], ["C", 0.4935, 0.3294, 0.0109], ["C", 0.6658, 0.6693, 0.0135], ["C", 0.8323, 0.0018, 0.0147], ["C", 0.6684, 0.17, 0.0132], ["C", 0.8318, 0.4999, 0.0152], ["C", 0.006, 0.8364, 0.0129], ["C", 0.0008, 0.335, 0.0125], ["Si", 0.1664, 0.6664, 0.0535], ["Si", 0.3334, 0.0001, 0.0528], ["Si", 0.1671, 0.1681, 0.0533], ["Si", 0.3338, 0.5003, 0.0543], ["Si", 0.4999, 0.8339, 0.0543], ["Si", 0.4976, 0.3316, 0.0528], ["Si", 0.6658, 0.6672, 0.054], ["Si", 0.8331, 0.0005, 0.0543], ["Si", 0.667, 0.1672, 0.0538], ["Si", 0.8331, 0.4993, 0.0547], ["Si", 0.0024, 0.8341, 0.0535], ["Si", 0.0002, 0.3332, 0.0535], ["C", 0.1667, 0.5, 0.0672], ["C", 0.3333, 0.8333, 0.0672], ["C", 0.1667, 1.0, 0.0672], ["C", 0.3333, 0.3333, 0.0672], ["C", 0.5, 0.6667, 0.0672], ["C", 0.5, 0.1667, 0.0672], ["C", 0.6667, 0.5, 0.0672], ["C", 0.8333, 0.8333, 0.0672], ["C", 0.6667, 1.0, 0.0672], ["C", 0.8333, 0.3333, 0.0672], ["C", 0.0, 0.6667, 0.0672], ["C", 0.0, 0.1667, 0.0672], ["Si", 0.1667, 0.5, 0.1078], ["Si", 0.3333, 0.8333, 0.1078], ["Si", 0.1667, 1.0, 0.1078], ["Si", 0.3333, 0.3333, 0.1078], ["Si", 0.5, 0.6667, 0.1078], ["Si", 0.5, 0.1667, 0.1078], ["Si", 0.6667, 0.5, 0.1078], ["Si", 0.8333, 0.8333, 0.1078], ["Si", 0.6667, 1.0, 0.1078], ["Si", 0.8333, 0.3333, 0.1078], ["Si", 0.0, 0.6667, 0.1078], ["Si", 0.0, 0.1667, 0.1078], ["C", 0.1667, 0.6667, 0.1212], ["C", 0.3333, 0.0, 0.1212], ["C", 0.1667, 0.1667, 0.1212], ["C", 0.3333, 0.5, 0.1212], ["C", 0.5, 0.8333, 0.1212], ["C", 0.5, 0.3333, 0.1212], ["C", 0.6667, 0.6667, 0.1212], ["C", 0.8333, 0.0, 0.1212], ["C", 0.6667, 0.1667, 0.1212], ["C", 0.8333, 0.5, 0.1212], ["C", 0.0, 0.8333, 0.1212], ["C", 0.0, 0.3333, 0.1212], ["Si", 0.1667, 0.6667, 0.1616], ["Si", 0.3333, 0.0, 0.1616], ["Si", 0.1667, 0.1667, 0.1616], ["Si", 0.3333, 0.5, 0.1616], ["Si", 0.5, 0.8333, 0.1616], ["Si", 0.5, 0.3333, 0.1616], ["Si", 0.6667, 0.6667, 0.1616], ["Si", 0.8333, 0.0, 0.1616], ["Si", 0.6667, 0.1667, 0.1616], ["Si", 0.8333, 0.5, 0.1616], ["Si", 0.0, 0.8333, 0.1616], ["Si", 0.0, 0.3333, 0.1616], ["C", 1.0, 0.5, 0.175], ["C", 0.1667, 0.8333, 0.175], ["C", 0.0, 0.0, 0.175], ["C", 0.1667, 0.3333, 0.175], ["C", 0.3333, 0.6667, 0.175], ["C", 0.3333, 0.1667, 0.175], ["C", 0.5, 0.5, 0.175], ["C", 0.6667, 0.8333, 0.175], ["C", 0.5, 1.0, 0.175], ["C", 0.6667, 0.3333, 0.175], ["C", 0.8333, 0.6667, 0.175], ["C", 0.8333, 0.1667, 0.175], ["Si", 1.0, 0.5, 0.2155], ["Si", 0.1667, 0.8333, 0.2155], ["Si", 0.0, 0.0, 0.2155], ["Si", 0.1667, 0.3333, 0.2155], ["Si", 0.3333, 0.6667, 0.2155], ["Si", 0.3333, 0.1667, 0.2155], ["Si", 0.5, 0.5, 0.2155], ["Si", 0.6667, 0.8333, 0.2155], ["Si", 0.5, 1.0, 0.2155], ["Si", 0.6667, 0.3333, 0.2155], ["Si", 0.8333, 0.6667, 0.2155], ["Si", 0.8333, 0.1667, 0.2155], ["C", 0.1667, 0.6667, 0.229], ["C", 0.3333, 0.0, 0.229], ["C", 0.1667, 0.1667, 0.229], ["C", 0.3333, 0.5, 0.229], ["C", 0.5, 0.8333, 0.229], ["C", 0.5, 0.3333, 0.229], ["C", 0.6667, 0.6667, 0.229], ["C", 0.8333, 0.0, 0.229], ["C", 0.6667, 0.1667, 0.229], ["C", 0.8333, 0.5, 0.229], ["C", 0.0, 0.8333, 0.229], ["C", 0.0, 0.3333, 0.229], ["H", 0.1667, 0.6667, 0.2519], ["H", 0.3333, 0.0, 0.2519], ["H", 0.1667, 0.1667, 0.2519], ["H", 0.3333, 0.5, 0.2519], ["H", 0.5, 0.8333, 0.2519], ["H", 0.5, 0.3333, 0.2519], ["H", 0.6667, 0.6667, 0.2519], ["H", 0.8333, 0.0, 0.2519], ["H", 0.6667, 0.1667, 0.2519], ["H", 0.8333, 0.5, 0.2519], ["H", 0.0, 0.8333, 0.2519], ["H", 0.0, 0.3333, 0.2519], ["Si", 0.7048, 0.9683, 0.7799], ["O", 0.0611, 0.814, 0.7993], ["O", 0.0153, 0.8541, 0.6709], ["Si", 0.8073, 0.0826, 0.889], ["O", 0.8235, 0.9378, 0.7635], ["O", 0.9588, 0.1534, 0.7294], ["O", 0.9174, 0.4173, 0.7953], ["O", 0.4985, 0.9782, 0.6211], ["O", 0.9128, 0.0257, 0.8781], ["Si", 0.0222, 0.2603, 0.701], ["O", 0.4759, 0.1661, 0.8628], ["O", 0.6748, 0.2457, 0.7632], ["Si", 0.2659, 0.0287, 0.7357], ["Si", 0.1663, 0.2588, 0.8051], ["Si", 0.764, 0.2669, 0.7923], ["Si", 0.0595, 0.475, 0.8162], ["O", 0.0394, 0.6114, 0.8841], ["N", 0.8763, 0.6485, 0.6269], ["N", 0.1778, 0.4255, 0.8039], ["In", 0.5708, 0.7522, 0.9003], ["Si", 0.3849, 0.8516, 0.7637], ["O", 0.6832, 0.3595, 0.9649], ["Si", 0.5089, 0.3263, 0.634], ["O", 0.9127, 0.6239, 0.8358], ["N", 0.8247, 0.1591, 0.9626], ["O", 0.7617, 0.724, 0.8114], ["Si", 0.9787, 0.159, 0.636], ["O", 0.9984, 0.3932, 0.8469], ["O", 0.1638, 0.8489, 0.6223], ["O", 0.8309, 0.6513, 0.9691], ["O", 0.0903, 0.1514, 0.9204], ["O", 0.3842, 0.1485, 0.7579], ["N", 0.0056, 0.4871, 0.6222], ["Si", 0.8871, 0.5797, 0.8694], ["N", 0.5625, 0.4262, 0.834], ["O", 0.4964, 0.3055, 0.668], ["N", 0.3256, 0.6864, 0.6231], ["Si", 0.3174, 0.025, 0.869], ["O", 0.0974, 0.1891, 0.8365], ["Si", 0.8255, 0.5098, 0.9551], ["O", 0.5766, 0.3139, 0.7194], ["N", 0.6777, 0.9798, 0.9133], ["O", 0.3134, 0.1056, 0.7042], ["N", 0.2685, 0.1189, 0.9593], ["N", 0.0201, 0.8676, 0.9224], ["N", 0.4783, 0.5288, 0.7041], ["N", 0.5867, 0.4405, 0.769], ["Si", 0.6098, 0.3066, 0.8464], ["O", 0.5663, 0.7043, 0.8552], ["Si", 0.2032, 0.8166, 0.8139], ["In", 0.3868, 0.8693, 0.6957], ["In", 0.4385, 0.5557, 0.6616], ["N", 0.9015, 0.6209, 0.7117], ["O", 0.2214, 0.4978, 0.6645], ["N", 0.3035, 0.8864, 0.7352], ["O", 0.9085, 0.2627, 0.8991], ["O", 0.3259, 0.9452, 0.8987], ["Si", 0.6861, 0.0038, 0.9497], ["N", 0.0999, 0.6614, 0.6671], ["O", 0.6296, 0.8203, 0.6209], ["N", 0.7828, 0.8007, 0.707], ["Si", 0.9144, 0.7711, 0.6983], ["Si", 0.4838, 0.1992, 0.6935], ["O", 0.2004, 0.0802, 0.8728], ["O", 0.666, 0.8612, 0.9665], ["Si", 0.0502, 0.0533, 0.8581], ["O", 0.563, 0.9298, 0.7596], ["O", 0.3313, 0.2888, 0.8034], ["Si", 0.3259, 0.4291, 0.7214], ["Si", 0.3573, 0.5318, 0.9504], ["In", 0.4038, 0.4586, 0.8577], ["Si", 0.9893, 0.0573, 0.7527], ["N", 0.4936, 0.4743, 0.6255], ["N", 0.3013, 0.4267, 0.7548], ["O", 0.3242, 0.6805, 0.768], ["O", 0.364, 0.6731, 0.9661], ["O", 0.9684, 0.4975, 0.9649], ["N", 0.2085, 0.8193, 0.9603], ["Si", 0.6127, 0.7232, 0.8207], ["Si", 0.861, 0.3098, 0.8676], ["O", 0.372, 0.1802, 0.6202], ["N", 0.1967, 0.3912, 0.9631], ["N", 0.4745, 0.5818, 0.8025], ["N", 0.6726, 0.3492, 0.6212], ["O", 0.7552, 0.1355, 0.8608], ["Si", 0.4922, 0.8337, 0.6343], ["Si", 0.8396, 0.4696, 0.6349], ["O", 0.7064, 0.7207, 0.9244], ["O", 0.1314, 0.2955, 0.6222], ["O", 0.8316, 0.6878, 0.8805], ["O", 0.8282, 0.434, 0.6687], ["In", 0.7504, 0.9444, 0.6812], ["N", 0.8306, 0.1507, 0.6215], ["Si", 0.5509, 0.2825, 0.754], ["O", 0.996, 0.4027, 0.7045], ["In", 0.12, 0.7366, 0.9199], ["O", 0.8469, 0.5663, 0.9229], ["O", 0.0954, 0.9935, 0.7402], ["O", 0.1945, 0.3137, 0.7021], ["In", 0.0154, 0.2733, 0.9392], ["O", 0.9817, 0.9063, 0.8406], ["O", 0.3821, 0.5734, 0.9164], ["Si", 0.498, 0.4314, 0.8], ["Si", 0.9612, 0.5264, 0.6913], ["O", 0.9873, 0.0155, 0.6226], ["O", 0.3405, 0.9031, 0.7927], ["O", 0.5367, 0.0094, 0.9635], ["Si", 0.9231, 0.7659, 0.8211], ["O", 0.5346, 0.0845, 0.687], ["N", 0.762, 0.3934, 0.869], ["O", 0.0696, 0.1427, 0.7812], ["O", 0.7956, 0.1341, 0.7907], ["In", 0.6635, 0.5761, 0.7283], ["Si", 0.0931, 0.0318, 0.9407], ["Si", 0.8513, 0.7291, 0.9147], ["O", 0.6363, 0.8753, 0.8088], ["In", 0.3706, 0.0178, 0.9409], ["O", 0.4857, 0.5092, 0.9648], ["Si", 0.3221, 0.5384, 0.781], ["Si", 0.0376, 0.7589, 0.6456], ["N", 0.9471, 0.1454, 0.6725], ["Si", 0.1655, 0.5766, 0.6435], ["O", 0.1619, 0.6496, 0.8186], ["O", 0.2576, 0.9038, 0.844], ["O", 0.9812, 0.0014, 0.9671], ["O", 0.658, 0.2468, 0.8188], ["N", 0.5163, 0.8148, 0.6701]]}, "definitions": "The barrier for holes is the channel's valence edge less the insulator's, and that for electrons is the insulator's conduction edge less the channel's. By our own rule, the glass's valence edge passes over one filled level for every 20 anions, which in oxides usually puts it 0.2 to 0.7 eV under the highest, and with nitrogen can put it further. Its conduction edge passes over up to as many empty levels that are spread over fewer than ten atoms.", "run_times": ["r²SCAN and HSE06 on the channel's crystal (8 atoms): 8 s on 16 vCPUs (Intel Xeon).", "melt, quench and vibrations of the glass with PET-MAD, 6 runs (122 atoms): 2,942 to 3,242 s each on 4 vCPUs (AMD EPYC).", "r²SCAN relaxation of the glass in the DFT code, 5 runs (122 atoms): 268 to 362 s each on 16 vCPUs (Intel Xeon).", "levels of the glass in the DFT code, once with HSE06 and twice with dielectric-dependent PBE0, 5 runs (122 atoms): 294 to 440 s each on 16 vCPUs (Intel Xeon).", "r²SCAN relaxation of the glass in the DFT code, with no result: 646 s on 16 vCPUs (Intel Xeon).", "melt and quench of the insulator on the channel with PET-MAD, 10 runs (295 atoms): 784 to 2,052 s each on 16 vCPUs (AMD EPYC, Intel Xeon).", "r²SCAN relaxation of the stack in the DFT code, 10 runs (391 atoms): 206 to 407 s each on 16 vCPUs (Intel Xeon)."]}